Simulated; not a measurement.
{"molecule": "IrH(PF3)3", "what": "The cross section and rate for the ionisation of hydridotris(trifluorophosphine)iridium by electrons, with its polarisability, in the gas", "formula": "HF9IrP3", "ligands": {"PF3": "trifluorophosphine"}, "about": "Each species is calculated as one molecule in vacuum, in its lowest form found. Molecules are chosen to fill series, and some have never been made.", "series": ["The ions of MH(PF3)3, in the gas", "The ions of IrH(PF3)ₙ, in the gas"], "method": {"structure": "The lowest form found of the neutral, a singlet, from starts that the learned potential OrbMol-v2 proposed. It was relaxed in ωB97X-D3(BJ), in PySCF.", "cross_section": "The binary-encounter-Bethe (BEB) model of Kim and Rudd (Phys. Rev. A 50, 3954), a formula with no fitted constant, on the binding and kinetic energies of Hartree–Fock orbitals from PySCF 2.15.1. Those are in def2-TZVP. The level with the largest share (99%) of the orbital that ωB97X-D3(BJ)'s ion lacks is moved to ωB97M-V's vertical ionisation energy, as is any that lies above that, and the others keep Hartree–Fock's energies, which are often too deep. The rates depend strongly on those levels, so they're rougher than the peak. It's the total over all the ions that a collision gives, but leaves out excitation followed by autoionisation. Orbitals of like energies are listed together. Atoms beyond Ne have that basis uncontracted, and SBKJC core potentials, after Huo and Kim (Chem. Phys. Lett. 319, 576). Ionisation from those cores is left out.", "on_G₀W₀'s_levels": "The same sum, on ωB97X-D3(BJ)'s orbitals in that basis, with their binding energies from PySCF's G₀W₀ (density-fitted, by analytic continuation), and with no level moved. Each estimates a band of the photoelectron spectrum, without spin–orbit coupling, though beyond about 20 eV a real band often breaks up into satellites. Levels that DFT puts deeper than 40 eV only keep DFT's energies, and are marked so. A level's make-up is Löwdin's, in the free atoms' orbitals.", "dipole_and_polarisability": "ωB97M-V without its VV10 term, in PySCF, with all electrons in x2c-TZVPPall and diffuse functions. The polarisability is the electronic part alone, from the dipole in small static fields."}, "checks_against_measurements": ["On 1 measured peak cross section of a transition metal's compound, BEB on Hartree–Fock's levels is off by 0.30 Å² (2.0%), but that is too few to judge. BEB on G₀W₀'s levels is off by 9.7%.", "The rates, and the cross sections away from the peak, aren't checked.", "On 23 measured first photoelectron bands of transition metals' compounds (mostly closed shells), G₀W₀ is off by a mean of 0.25 eV (2.6%) and at most 0.7 eV, which passes the limit of 5% that was set beforehand. Their deeper levels aren't checked.", "On 16 measured polarisabilities (of hydrides, halides, three metallocenes and OsO4), ωB97M-V is off by a mean of 0.31 Å³ (3.6%), which passes the limit of 6% that was set beforehand, as do its trends. It had no case like this one, so this counts as unchecked."], "vertical_ionisation_energy_eV": {"ωB97M-V": 8.87, "PBE0-D3(BJ)": 8.9, "r²SCAN-D4": 8.88, "B2GP-PLYP-D3(BJ)": 9.2}, "Hartree–Fock_orbitals_[binding_eV,kinetic_eV,electrons]": [[10.1, 48.3, 2, "moved to the ionisation energy"], [11.2, 51.8, 4], [12.2, 29.5, 2], [12.5, 50.5, 2], [14.5, 48.9, 2], [16.2, 47.8, 2], [17.6, 52.8, 2], [18.8, 90.8, 8], [19.2, 88.2, 10], [20.4, 81.8, 12], [21.6, 69.2, 4], [22.2, 68.6, 4], [22.3, 74.7, 10], [25.8, 62.4, 6], [45.2, 104.6, 12], [46.7, 92.5, 6], [66.6, 59.7, 6], [114.0, 45.6, 2], [717.4, 1013.4, 18]], "BEB_cross_section_Å²": {"10 eV": 0.152, "12 eV": 0.55, "15 eV": 1.79, "20 eV": 4.03, "30 eV": 9.89, "50 eV": 16.5, "70 eV": 19.1, "100 eV": 20.2, "200 eV": 18.1, "500 eV": 11.8, "1000 eV": 7.46}, "its_peak": {"eV": 105, "Å²": 20.2}, "BEB_rate_coefficient_for_Maxwellian_electrons_m³_per_s": {"kT = 2 eV": {"value": 3.3e-16, "with_the_methods'_highest_and_lowest_ionisation_energies": [2.9e-16, 3.3e-16]}, "kT = 3 eV": {"value": 2.5e-15, "with_the_methods'_highest_and_lowest_ionisation_energies": [2.3e-15, 2.5e-15]}, "kT = 5 eV": {"value": 1.7e-14, "with_the_methods'_highest_and_lowest_ionisation_energies": [1.6e-14, 1.7e-14]}, "kT = 10 eV": {"value": 1e-13, "with_the_methods'_highest_and_lowest_ionisation_energies": [9.9e-14, 1e-13]}}, "on_G₀W₀'s_levels": {"G₀W₀_levels_[binding_eV,kinetic_eV,electrons,make-up]": [[8.7, 48.9, 2, "77% Ir 5d"], [9.7, 53.0, 4, "80% Ir 5d"], [11.0, 53.1, 2, "74% Ir 5d"], [11.3, 35.4, 2, "46% H 1s"], [12.9, 56.0, 2, "33% F 2p, 22% Ir 5d"], [14.7, 55.5, 2, "44% Ir 5d, 33% F 2p"], [15.8, 72.9, 2, "72% F 2p"], [16.0, 84.1, 2, "87% F 2p"], [16.1, 93.2, 4, "100% F 2p"], [16.6, 89.0, 10, "97% F 2p"], [16.8, 86.1, 2, "94% F 2p"], [17.8, 81.9, 12, "98% F 2p"], [18.9, 64.0, 4, "74% F 2p"], [19.6, 58.5, 2, "64% F 2p, 22% P 3p"], [19.8, 74.9, 12, "81% F 2p"], [22.9, 61.9, 6, "55% F 2p, 25% P 3s"], [38.7, 105.3, 12, "88% F 2s"], [40.2, 89.9, 6, "75% F 2s"], [59.7, 60.3, 6, "99% Ir 5p", "DFT's"], [102.9, 46.7, 2, "96% Ir 5s", "DFT's"], [675.4, 1012.8, 18, "100% F 1s", "DFT's"]], "BEB_cross_section_Å²": {"10 eV": 0.242, "12 eV": 1.09, "15 eV": 2.68, "20 eV": 6.1, "30 eV": 13.4, "50 eV": 20.8, "70 eV": 23.5, "100 eV": 24.4, "200 eV": 21.5, "500 eV": 13.8, "1000 eV": 8.67}, "its_peak": {"eV": 98, "Å²": 24.4}, "BEB_rate_coefficient_for_Maxwellian_electrons_m³_per_s": {"kT = 2 eV": 5.4e-16, "kT = 3 eV": 3.9e-15, "kT = 5 eV": 2.5e-14, "kT = 10 eV": 1.4e-13}, "agreement": "Its first level, at 8.71 eV, is 3% below ωB97M-V's vertical ionisation energy without its spin–orbit shift. Its peak is 21% above that on Hartree–Fock's levels, and its rate at kT = 3 eV is 56% above theirs."}, "in_ωB97M-V": {"dipole_moment_D": 0.34, "mean_polarisability_Å³": 16.4}, "atoms_in_ωB97X-D3(BJ)_Å": "Ir 0.000 0.000 0.000; H -0.951 -0.759 -1.116; F 1.277 2.584 1.520; P 1.236 1.023 1.500; F 2.773 0.762 1.531; F 0.943 0.790 3.016; F 1.559 2.387 -1.627; P 0.446 1.298 -1.717; F 0.954 0.562 -2.986; F -0.673 2.161 -2.368; F 0.242 -3.167 0.202; P -0.204 -1.931 1.028; F -1.601 -2.437 1.489; F 0.594 -2.232 2.334", "run_times": ["ωB97X-D3(BJ) relaxations of a neutral species, with its vibrations, and its single points in four functionals and with spin–orbit coupling, and its ions at that structure, its Hartree–Fock orbitals and its dipole in small fields, in PySCF (14 atoms): 2,843 s on 16 vCPUs (AMD EPYC).", "ωB97X-D3(BJ) single points of a neutral and its cation, with the neutral's Hartree–Fock orbitals and G0W0 levels, in PySCF (14 atoms): 299 s on 16 vCPUs (AMD EPYC)."]}